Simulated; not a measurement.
{"step": "Ti(CH3CH(CH3)O)3* → Ti(CH3CH(CH3)O)2* + CH3CH(CH3)O*", "face": "Al₃Ti(110)", "about": "Part of a network of reactions for the thermal atomic layer deposition of Al3Ti on itself. The slab was cut from the crystal at rev-vdW-DF2's lattice (a = 3.833, c = 8.610 Å), and is 8.1 Å thick, with its lowest 57% of atoms held and Al outermost. In rev-vdW-DF2 it had the lowest surface energy of 23 endings of 9 low-index faces that aren't polar, each in its smallest cell, at chemical potentials midway between those of the film's equilibria with its two neighbouring solids. In rev-vdW-DF2's tests of this slab with Cl, CO and an adatom, a finer k-mesh than the energies' moved an energy of adsorption by up to 0.03 eV (1.9%), a wider cell (where the site was the same) by 0.007 eV (0.5%), and more held layers by 0.07 eV (4.5%), where the percentages are of those energies' mean size.", "method": "Plane-wave PAW DFT in our DFT code. rev-vdW-DF2 made the structures and vibrations, from starts that learned potentials proposed, and r²SCAN+rVV10, optB88-vdW and RPBE are single points on those structures. optB88-vdW is close kin to rev-vdW-DF2, so their agreement shows little, and RPBE has no dispersion, so it binds large fragments too weakly. A star marks what is adsorbed. Each fragment is alone in its cell on a clean face, where a film that grows is crowded and rough. Energies are electronic, with no zero-point energy unless they say so. The slab is Al88Ti24, with its lowest 64 atoms held, in a cell of 1.87 nm² by 27.5 Å, with a dipole correction. Its k-mesh is 2×2 shifted for structures and 2×2 shifted for energies, which are extrapolated from a Gaussian smearing of 0.2 eV. Each energy had a search for lower electronic states. rev-vdW-DF2's also tested for a magnet, and the other methods have spin only where it found one. Wavenumbers are with the slab held still, so by the reduced mass the stretch of a bond to one of its atoms is too low, by up to about half where that atom is much the lighter. Reactants and products are each at their lowest found, and apart, from runs that aren't among those timed here. Atoms count as bonded within 1.22 times the sum of their covalent radii plus 0.1 Å, and hollows of different stacking aren't told apart.", "search": "The learned potential PET-MAD began 18 scans and 40 guesses with the bonds half made, and refined the lowest, which it also tried at 24 other places. Another learned potential climbed from 32 copies of the lowest tops. DFT tried 4 of the lowest paths, and a lower one may exist. Moves between sites and conformers are taken to be faster than the step. One calculator jumped between all these structures, which is the likely cause of any warning on its trajectory's energy.", "known_errors": ["Against 15 barriers of small molecules on Ru, Rh, Ir and NiAl, derived from measurements (three are those of functionals that match molecular beams, one of them RPBE), the mean absolute error was 0.41 eV (46% of the mean size) in rev-vdW-DF2, 0.50 (55%) in r²SCAN+rVV10, 0.35 (39%) in optB88-vdW and 0.16 (18%) in RPBE. On average rev-vdW-DF2 put the 7 from the gas 0.56 eV (77%) too low, the 5 splittings on the surface 0.29 eV (31%) too low and the 3 recombinations 0.28 eV (22%) too high. In rev-vdW-DF2, 29 differences between them of over 0.2 eV (0.87 on average) were 58% off, and 86% had the right sign. So rev-vdW-DF2 missed our pass mark (0.2 eV and 25%, with differences under 50% off and 85% right in sign). RPBE met it. Trends between faces are barely tested. No measured case had a halogen, a precursor or a large ligand, or was on Mo or a silicide.", "In all 26 whole reactions that were checked against tabulated enthalpies (of metal halides, carbonyls and RuO₄), all four methods put the way from the gaseous precursor to the film too far uphill, by a mean 1.6 to 1.9 eV a molecule (47% to 57% of the mean size). Their spread doesn't show this error, and how it's shared among the steps is unknown.", "A random 162 steps were searched again on PET-MAD alone, about three times as hard and from another seed. In rev-vdW-DF2 its top was over 0.1 eV lower (about 14% of a typical barrier) in 24, and that much higher in 11. Only 10 of the lower ones were converged saddles that lead to the products, and those were at most 0.5 eV lower.", "As a test of the program alone, VASP made r²SCAN+rVV10 single points on the same structures for 1099 steps of smaller fragments without spin. Its barriers differed from our DFT code's by a mean 0.004 eV (0.6% of their mean size), and by at most 0.03."], "outcome": "The top is a saddle that was converged on DFT's forces, with a negative curvature along its mode. DFT relaxations from its two sides gave the structures before and after it. Those could stop at 0.05 eV/Å, so either may be a shelf and no true minimum.", "top_above_the_reactants_eV": {"rev-vdW-DF2": 0.96, "r²SCAN+rVV10": 0.92, "optB88-vdW": 0.93, "RPBE": 1.03, "range": "0.11 eV, 11% of their mean size (0.04 eV without RPBE)"}, "reaction_energy_eV": {"rev-vdW-DF2": 0.5, "r²SCAN+rVV10": 0.41, "optB88-vdW": 0.51, "RPBE": 0.39, "range": "0.12 eV, 27% of their mean size (0.10 eV without RPBE)", "signs": "agree"}, "rates": {"about": "By transition-state theory, at kT/h over the highest in free energy of the top and the two sides, with no tunnelling, diffusion or count of equivalent paths. Where two fragments meet, a constant is per site, and is to be multiplied by both coverages. The adsorbate's atoms vibrate harmonically on a rigid slab, with imaginary modes and those under 50 cm⁻¹ raised to that, which understates the entropy of what is loosely bound.", "°C": [200, 300, 400], "forward": {"rev-vdW-DF2_zero_point_change_to_the_top_eV": -0.03, "rev-vdW-DF2_prefactor_over_the_top_at_300_°C_per_s": "1.1e+12", "log10_rate_constant_per_s": {"rev-vdW-DF2": [2.1, 3.9, 5.1], "r²SCAN+rVV10": [2.5, 4.2, 5.4], "optB88-vdW": [2.5, 4.2, 5.4], "RPBE": [1.4, 3.2, 4.6], "range": [1.1, 1.0, 0.8], "range_without_RPBE": [0.4, 0.3, 0.3]}}, "backward": {"rev-vdW-DF2_zero_point_change_to_the_top_eV": -0.01, "rev-vdW-DF2_prefactor_over_the_top_at_300_°C_per_s": "1.0e+12", "log10_rate_constant_per_s": {"rev-vdW-DF2": [7.1, 8.0, 8.6], "r²SCAN+rVV10": [6.6, 7.6, 8.2], "optB88-vdW": [7.6, 8.4, 8.9], "RPBE": [5.2, 6.4, 7.2], "range": [2.4, 2.0, 1.7], "range_without_RPBE": [1.0, 0.8, 0.7]}}}, "in_rev-vdW-DF2": {"apart": {"Ti(CH3CH(CH3)O)3*": "Ti to 4 Al and 1 Ti; O to 1 Al (×2)", "Ti(CH3CH(CH3)O)2*": "Ti to 4 Al and 1 Ti; O to 1 Al (×2)", "CH3CH(CH3)O*": "O to 2 Al"}, "along_the_path": {"before": {"eV_against_the_top_on_the_structures_mesh": -0.8, "parting_Ti1–O23_Å": 1.98, "bonded": "Ti to 4 Al and 1 Ti; O to 1 Al (×3)"}, "top": {"eV_against_the_top_on_the_structures_mesh": 0.0, "parting_Ti1–O23_Å": 2.87, "bonded": "Ti to 4 Al and 1 Ti; O to 1 Al (×2); O to 2 Al"}, "after": {"eV_against_the_top_on_the_structures_mesh": -0.36, "parting_Ti1–O23_Å": 3.81, "bonded": "Ti to 4 Al and 1 Ti; O to 1 Al (×2); O to 2 Al"}}, "at_the_top": {"bonds_to_the_slab_Å": {"Ti1–Ti(s)": [2.6], "Ti1–Al(s)": [2.8, 2.85, 2.87, 2.88], "O12–Al(s)": [1.93], "O23–Al(s)": [1.85, 2.4], "O34–Al(s)": [1.91]}, "own_bonds_Å": {"C2–C6": 1.52, "C6–C8": 1.52, "Ti1–O12": 1.98, "C6–O12": 1.45, "C13–C17": 1.52, "C17–C19": 1.52, "C17–O23": 1.45, "C24–C28": 1.52, "C28–C30": 1.52, "Ti1–O34": 1.97, "C28–O34": 1.45}, "bader_charge_e": -1.44, "bader_charges_e": {"Ti1": 1.1, "C2": 0.02, "C6": 0.47, "C8": 0.01, "O12": -1.31, "C13": 0.02, "C17": 0.49, "C19": 0.01, "O23": -1.38, "C24": 0.02, "C28": 0.47, "C30": 0.03, "O34": -1.32}, "work_function_eV": {"clean": 4.31, "with_it": 3.4}, "d_band_centre_of_the_bonded_atoms_when_clean_eV": 1.23, "moment_of_the_cell_μB": 0.75, "largest_move_of_a_slab_atom_Å": 0.13, "wavenumbers_cm-1": "179i 50 53 60 64 65 74 88 95 99 110 129 135 146 164 178 204 228 231 243 245 253 264 281 292 301 359 378 394 418 434 454 500 505 508 515 808 817 822 897 902 904 908 910 914 919 919 923 1085 1088 1093 1120 1125 1127 1147 1151 1152 1304 1309 1310 1316 1323 1330 1346 1346 1348 1362 1363 1364 1421 1424 1425 1427 1428 1429 1437 1438 1441 1446 1449 1453 2847 2851 2885 2914 2923 2927 2931 2936 2943 2979 2989 2995 2997 2999 3004 3005 3006 3011 3012 3013 3029", "structure_Å": "Ti1 0.00 0.00 1.29; C2 -3.49 -0.84 3.61; H3 -2.85 -1.59 4.09; H4 -4.15 -0.39 4.37; H5 -4.13 -1.34 2.86; C6 -2.64 0.24 2.95; H7 -3.30 0.99 2.47; C8 -1.72 0.95 3.92; H9 -2.30 1.46 4.70; H10 -1.05 0.23 4.42; H11 -1.11 1.71 3.40; O12 -1.86 -0.36 1.89; C13 1.38 -4.07 3.47; H14 1.45 -5.02 2.92; H15 1.21 -4.31 4.54; H16 2.33 -3.54 3.38; C17 0.23 -3.23 2.92; H18 0.13 -2.32 3.53; C19 -1.09 -3.99 2.94; H20 -1.90 -3.38 2.51; H21 -1.37 -4.24 3.98; H22 -1.01 -4.92 2.37; O23 0.58 -2.80 1.58; C24 2.38 2.22 3.35; H25 2.60 2.87 2.50; H26 3.02 2.52 4.19; H27 1.33 2.37 3.64; C28 2.64 0.76 3.00; H29 3.70 0.65 2.70; C30 2.34 -0.20 4.14; H31 2.98 0.02 5.00; H32 1.29 -0.12 4.46; H33 2.53 -1.24 3.82; O34 1.85 0.38 1.84; Ti(s) -0.09 0.00 -1.31; Al(s) -2.51 -0.79 0.12; Al(s) 2.38 0.83 0.06; Al(s) -0.37 -2.54 0.01; Al(s) 0.13 2.55 0.03; Al(s) 1.79 -4.17 0.03"}}, "notes": ["Whatever has over nine atoms other than H is in a wider cell than the rest. Each energy is taken against its own cell's clean slab."], "doubts": ["Some of these results are doubtful; see the notes after them."], "notes_on_the_results": {"doubts": ["Ti(CH3CH(CH3)O)2* has a moment in r²SCAN+rVV10 that differs from rev-vdW-DF2's by over 2 μB, so that energy may include the slab's own magnetism.", "The top has a moment in r²SCAN+rVV10 that differs from rev-vdW-DF2's by over 2 μB, so that energy may include the slab's own magnetism."]}, "run_times": ["a search for a fragment's poses with the learned potential PET-MAD (146 atoms): 1,305 s on 16 vCPUs (Intel Xeon).", "a search for a step's saddles with the learned potential PET-MAD (146 atoms): 763 s on 16 vCPUs (AMD EPYC).", "rev-vdW-DF2 search for a saddle and its ends in our DFT code, with the learned potential PET-MAD choosing the steps, 2 runs (146 atoms): 1,237 to 5,149 s each on 16 vCPUs (Intel Xeon).", "rev-vdW-DF2 relaxation of a slab in our DFT code (112 atoms): 39 s on 16 vCPUs (AMD EPYC).", "rev-vdW-DF2 single point on a slab in our DFT code, with a search for lower electronic states, 3 runs (112 to 146 atoms): 21 to 465 s each on 16 vCPUs (AMD EPYC, Intel Xeon).", "r²SCAN+rVV10 single point on a slab in our DFT code, with a search for lower electronic states, 2 runs (112 to 146 atoms): 121 to 1,291 s each on 16 vCPUs (AMD EPYC).", "optB88-vdW single point on a slab in our DFT code, with a search for lower electronic states, 2 runs (112 to 146 atoms): 41 to 152 s each on 16 vCPUs (AMD EPYC).", "RPBE single point on a slab in our DFT code, with a search for lower electronic states, 2 runs (112 to 146 atoms): 27 to 176 s each on 16 vCPUs (AMD EPYC, Intel Xeon).", "searches for saddles and their ends with a learned potential, and not DFT (146 atoms): 25 s on one shared H100.", "rev-vdW-DF2 force constants of an adsorbate by finite differences in our DFT code, 6 runs (146 atoms): 881 to 4,006 s each on 16 vCPUs (AMD EPYC, Intel Xeon)."]}